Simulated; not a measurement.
{"formula": "CdPuO4", "space_group": "Cmmm", "property": "altermagnetism and spin splitting", "method": {"name": "r²SCAN+U (U = 1 eV on Pu)", "program": "dft", "known_error": "Its classing of a given order agreed with a second analysis for all 137 antiferromagnets in our tests, so it is as sure as the calculated order and structure."}, "notes": ["The values leave out spin–orbit coupling.", "The remaining notes are on the crystal's structure and ground state.", "The moments on plutonium are the spins alone, without the orbital moment, which opposes the spin and is usually as large or larger. The real moments on plutonium, and their order, may be quite different, or they may vanish.", "r²SCAN+U can choose the wrong magnetic order, or give one to a crystal that really has none."], "caution": "The crystal's structure or ground state is in some doubt; see the notes after the results.", "values": {"is_altermagnet": false, "largest_spin_moment_within_a_sphere_μB": 1.96}, "structure": {"cell": {"a": 6.846, "b": 6.97, "c": 3.515}, "sites": [["Cd", "2a", 0, 0, 0], ["Pu", "2c", 0.5, 0, 0.5], ["O", "4h", 0.2237, 0, 0.5], ["O", "4i", 0, 0.3148, 0]], "relaxed_in": "r²SCAN+U (U = 1 eV on Pu)", "starting_structure": "a calculated one, made by putting other elements into a structure from the Materials Project or the Crystallography Open Database and relaxing it with the learned potential PET-OMat"}, "ground_state": {"method": "r²SCAN+U", "program": "dft", "energy_above_hull_meV_per_atom": 65, "magnetic_order": "antiferromagnetic"}, "notes_on_the_results": {"notes": ["In the calculated order, spins are parallel out to 3.51 Å, and opposed in half of the Pu–Pu pairs at 4.89 Å and in half at 6.02 Å. The real crystal's pattern can be another.", "It isn't an altermagnet, since a translation takes one spin's atoms to the other's, which makes the two spins' bands the same at every k-point. None of the orders that were searched is one.", "The remaining notes are on the crystal's structure and ground state.", "An order of the f orbitals strains the crystal by up to 0.6% and shifts atoms by up to 0.07 Å, which is averaged out in the structure that is given."]}}